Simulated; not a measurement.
{"formula": "Tl2PbCrCl6", "space_group": "P-1", "property": "refractive index and optical absorption", "method": {"name": "r²SCAN+U+rVV10 by independent particles, moved to HSE06's gap, without excitons, local fields, phonons or spin–orbit coupling", "program": "dft", "known_error": "We have no test on magnets, and in our tests on 54 other crystals with direct gaps over 1.2 eV, it missed the refractive index measured below the gap by 3% on average."}, "notes": ["The onsets share the error of HSE06's gap. In our tests on 44 magnetic insulators of 3d metals, HSE06 missed the measured gap, mostly an edge of absorption, by 0.7 eV on average, and was usually too wide.", "The remaining notes are on the crystal's structure and ground state.", "In our tests on five chlorides and bromides, the gap in r²SCAN with a U was up to 1.5 eV too narrow.", "r²SCAN+U+rVV10 can choose the wrong magnetic order, or give one to a crystal that really has none."], "caution": "Some of these results are doubtful; see the notes after them.", "structure": {"cell": {"a": 7.145, "b": 7.08, "c": 7.422, "alpha": 62.77, "beta": 60.94, "gamma": 89.56}, "sites": [["Tl", "2i", 0.2355, 0.7337, 0.5004], ["Pb", "1a", 0, 0, 0], ["Cr", "1e", 0.5, 0.5, 0], ["Cl", "2i", 0.2098, 0.3533, 0.9843], ["Cl", "2i", 0.2171, 0.2817, 0.4922], ["Cl", "2i", 0.3655, 0.8185, 0.9626]], "relaxed_in": "r²SCAN+U+rVV10 (U = 1 eV on Cr)", "starting_structure": "a calculated one from the Alexandria database"}, "values": {"refractive_index_at_long_wavelengths": 1.97, "electronic_permittivity": 3.89, "refractive_index_at_589_nm": 2.03, "refractive_index_at_589_nm_by_polarisation": {"at 30° from b": 2.0, "at 24° from a": 2.02, "at 54° from c": 2.07}, "birefringence_at_long_wavelengths": 0.051, "birefringence_at_589_nm": 0.064, "abbe_number": 23, "onset_of_direct_absorption_at_1_per_μm_eV": 2.95, "onset_above_band_gap_eV": 0.19, "onset_of_direct_absorption_at_10_per_μm_eV": 4.35, "direct_absorption_at_589_nm_per_μm": 0, "efficiency_of_an_ideal_solar_cell_0.5_μm_thick_by_direct_absorption_percent": 1.9}, "ground_state": {"method": "r²SCAN+U+rVV10", "program": "dft", "energy_above_hull_meV_per_atom": 47, "magnetic_order": "antiferromagnetic"}, "notes_on_the_results": {"notes": ["Every transition is moved up by 1.43 eV, which makes the least direct gap 2.80 eV, as in HSE06. The band gap in HSE06 is 2.76 eV, and without phonons nothing is absorbed between the two.", "The transition across r²SCAN+U+rVV10's least direct gap is forbidden or nearly so: its Kane energy 2|p|²/m is under 0.01 eV. The first transition at that point whose mean Kane energy is 1 eV or more lies 2.51 eV higher.", "Some polarisation reaches 1 per μm at 2.88 eV, but from 3.08 to 3.91 eV none does, and only at 4.26 eV do they all. The first polarisation lies at 5° from a and the last at 45° from b, 49° apart. In between, the strongest absorption falls back to 0.00 per μm, at 3.24 eV.", "Up to 10 eV, the mean ε₂, smoothed by 0.1 eV, has peaks of 1.3 at 4.8 eV and 7.1 at 7.7 eV.", "Sunlight (AM1.5G) offers 3.5 mA/cm² above the band gap of 2.76 eV, of which a film 500 nm thick on a mirror, with no reflection at its front, absorbs 0.8. With only the radiative loss of a perfect absorber with that gap, a film's efficiency would be 1.9%. That is as uncertain as the absorption near the edge.", "The shift exceeds the gap that it corrects, so the strength of the absorption near the edge is uncertain. Where that absorption is strong, the index is uncertain too, even at long wavelengths. In a magnet one shift for all transitions is crude, and those within an ion's own shell, which colour many such crystals, are missing. If p, d or f levels of Tl and Pb form a band edge, spin–orbit coupling mixes them, which can brighten a weak or forbidden transition, though not one that parity forbids, and can shrink the spread between polarisations.", "Spin–orbit coupling, which is left out, narrows the band gap by an estimated 0.08 eV, and may move the onsets by as much. The Abbe number would be lower, with the edge so near to blue light.", "A weaker band lies below the main absorption, and the onset at 1 per μm may be either's."]}, "run_times": {"this_property": ["HSE06 single point with band energies (20 atoms, 18 k-points, bands at 6 k-points, spin-polarised): 69 s on 32 vCPUs (Intel Xeon).", "r²SCAN+U+rVV10 single point with independent-particle optics (20 atoms, 90 k-points, 206 bands, k·p interpolation between the k-points, spin-polarised): 4.2 min on 16 vCPUs (Intel Xeon).", "r²SCAN+U+rVV10 single point with independent-particle optics (20 atoms, 90 k-points, 1 k-point for the optics, 41 empty bands, spin-polarised): 2.9 min on 16 vCPUs (Intel Xeon).", "Together these used 2.5 vCPU-hours."]}}